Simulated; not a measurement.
{"formula": "BaRuZn3", "space_group": "Pm-3m", "property": "Mössbauer parameters", "of": {"nucleus": "99Ru"}, "method": {"name": "r²SCAN", "program": "dft", "known_error": "In our tests its isomer shifts missed 11 measured ones by 0.06 mm/s on average, of a range of 1.9."}, "notes": ["The parameters are for atoms at rest. Velocities are for the γ ray of 89.4 keV.", "The isomer shift is against Ru metal, from the density at the nucleus by a straight line that is fitted to the measured shifts of 11 sites. Four of those are complex ions, which we calculated in salts of our own choice."], "caution": "The crystal's structure or ground state is in some doubt; see the notes after the results.", "structure": {"cell": {"a": 4.865}, "sites": [["Ba", "1a", 0, 0, 0], ["Ru", "1b", 0.5, 0.5, 0.5], ["Zn", "3c", 0, 0.5, 0.5]], "relaxed_in": "r²SCAN", "starting_structure": "a calculated one from the Alexandria database"}, "values": {"sites": {"Ru": {"isomer_shift_mm_per_s": -0.31, "quadrupole_coupling_mm_per_s": 0}}}, "ground_state": {"method": "r²SCAN", "program": "dft", "energy_above_hull_meV_per_atom": 27, "magnetic_order": "none"}, "notes_on_the_results": {"notes": ["By Löwdin's projections, Ru's d orbitals hold 8.15 electrons. These counts move charge from anions to cations, so they compare only between sites with like neighbours, and to about 0.03 electron.", "The remaining notes are on the crystal's structure and ground state.", "Another structure of this formula, one built by analogy with a form of BaRhZn₃, in space group Imma, lies 22 meV per atom below the crystal."]}, "run_times": {"this_property": ["r²SCAN single point with electric field gradients, 2 runs (5 atoms): 13 s (13×13×13 k-mesh) and 27 s (3,456 k-points) on 4 vCPUs (Intel Xeon).", "r²SCAN single point (5 atoms, 686 k-points): 12 s on 4 vCPUs (Intel Xeon).", "Together these used 3.5 vCPU-minutes."]}}